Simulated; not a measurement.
{"formula": "Er3CuSnS7", "space_group": "P6_3", "property": "point defect", "of": {"defect": "Sn on Er's site"}, "method": {"name": "HSE06 supercell at one k-point, with the atoms held where r²SCAN left them after a search in PBEsol, and corrected for its size", "program": "VASP 6.6.1, with our DFT code for the band gap and the permittivities, and pydefect 0.10.1 for the correction"}, "notes": ["Charges from +1 to −1 were calculated, in a supercell of 48 atoms whose images lie 9.6 Å apart. There, at one mean-value k-point, away from Γ, VASP relaxed eleven defect structures with PBEsol, and then, with r²SCAN, the best at each charge that the defect held. A relaxation stops, often at its first step in the second functional, once it is predicted to gain under 4 meV more in the first or 8 meV in the second, and that gain is counted. One that runs out of steps may have up to 50 meV left. The size correction (after Kumagai and Oba) uses a static permittivity of 14.8 to 16.1 by axis.", "Only the nearest neighbours are listed, so longer bonds may be left out.", "The remaining notes are on the crystal's structure and ground state.", "Er is calculated as trivalent, with its 4f electrons held in the core, so their moment and levels are left out. Its PAW file is pslibrary's, regenerated with an added f projector that was set by agreement with VASP.", "r²SCAN puts Cu's and Ag's filled d levels too high, so such a compound's gap is typically 0.6 to 1.1 eV too narrow, and can close.", "The ground state's values with spin–orbit coupling are our DFT code's without it, plus the changes that VASP finds in r²SCAN, since our DFT code can't add it with our PAW files that hold 4f electrons in the core."], "caution": "Some of these results are doubtful; see the notes after them.", "structure": {"cell": {"a": 9.634, "c": 6.234}, "sites": [["Er", "6c", 0.1553, 0.3604, 0], ["Cu", "2a", 0, 0, 0.1217], ["Sn", "2b", "1/3", "2/3", 0.4358], ["S", "2b", "1/3", "2/3", 0.8182], ["S", "6c", 0.0817, 0.5592, 0.2521], ["S", "6c", 0.1191, 0.2628, 0.5859]], "relaxed_in": "r²SCAN", "starting_structure": "a calculated one from the Materials Project"}, "values": {"host_band_gap_eV": 2.48, "stable_charges": [1, -1], "further_charges_may_be_stable": true, "transition_levels": [{"charges": "+1/-1", "above_valence_band_eV": 0.71, "below_conduction_band_eV": 1.77}]}, "ground_state": {"method": "r²SCAN", "program": "our DFT code", "energy_above_hull_meV_per_atom": 31, "magnetic_order_without_4f_moments": "none"}, "notes_on_the_results": {"notes": ["VASP then ran HSE06 on four of the defect's structures and on the perfect cell, with the atoms held. Those are the states that were stable in r²SCAN or might become so, and the hybrid hasn't tested any other charge. The valence-band top is the perfect cell's highest level, moved by r²SCAN's step from its k-point to the true top, and the gap of 2.5 eV is HSE06's by our DFT code. These values leave out spin–orbit coupling, which narrows the ground state's gap by 0.02 eV. The 4f electrons of Er are held in the core, so any band edge, level or trapping that they would bring is left out.", "As the Fermi level rises through the gap, the defect's charge goes from +1 to −1. (+1/−1) lies 0.71 eV above the valence-band top and 1.77 eV below the conduction-band bottom. It takes more than one electron at once, but there the charge 0 lies 0.03 eV higher, so near that a negative U isn't shown.", "Counting from the valence-band top, the study from r²SCAN's energies, in the same gap, has (+1/0) at 0.75 eV; (0/−1) at 0.80 eV.", "At a charge of +1, it has 7 S at 2.55 to 3.14 Å, where Er had 7 S at 2.70 to 3.16 Å and 1 Cu at 3.11 Å (of which 1 Cu is now 3.37 Å away). At a charge of −1, it has 7 S at 2.79 to 3.15 Å and 1 Cu at 3.10 Å, where Er had 7 S at 2.70 to 3.16 Å and 1 Cu at 3.11 Å.", "HSE06 often makes so wide a gap too narrow, by a few tenths of an eV or, in the widest, by over 2 eV, so levels may lie further from one edge or both than is given, and one just inside the true gap may be missed."], "on_the_method": {"known_error": "This sort of defect wasn't checked systematically, but donors' levels deeper than 0.1 eV were 0.3 eV from measured ones on average, and anion vacancies' 0.5 eV."}}, "run_times": {"this_property": ["Our DFT code, r²SCAN single point (24 atoms, 36 k-points): 29 s on 4 vCPUs (Intel Xeon).", "Our DFT code, HSE06 single point with band energies (24 atoms, 36 k-points, bands at 2 k-points): 4.6 min on 16 vCPUs (AMD EPYC).", "Our DFT code, r²SCAN single point with band energies (24 atoms, 45 k-points, bands at 4 k-points): 57 s on 4 vCPUs (Intel Xeon).", "Our DFT code, r²SCAN DFPT Γ-point phonons, permittivity and Born charges with their ground state (24 atoms, 45 k-points, 288-point k-mesh for the field's response in a reduced basis): 19 min on 16 vCPUs (AMD EPYC).", "pydefect, finite-size charge corrections, 21 runs: 2 to 4 s each on 4 vCPUs (AMD EPYC), summing to 53 s.", "Its runs, timed or not, include those on the perfect crystal, and the semilocal search for the defect's structures."]}}